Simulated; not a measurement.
{"formula": "Ba2IrAuC", "space_group": "P4/mmm", "property": "plasma frequency and Fermi velocity", "method": {"name": "r²SCAN", "program": "The DFT code and BoltzTraP2 26.3.1", "known_error": "In our tests on 28 metals, its plasma frequencies missed the measured ones by 13% in the median and were mostly too high, most of all in the magnets Fe and FeSn, at 1.7 and 2.6 times the measured."}, "notes": ["BoltzTraP2 interpolated the bands from 165 irreducible k-points. The sums over the Fermi surface are at 300 K, without spin–orbit coupling. The plasma frequency is Drude's, unscreened. All electrons are taken to have one mean free path λ, which isn't calculated. Correlations that make electrons heavier are left out."], "values": {"plasma_frequency_eV": 4.09, "rms_fermi_velocity_1e5_m_per_s": 5.82, "resistivity_times_mean_free_path_1e-16_ohm_m2": 18.7, "lowest_plasma_frequency_eV": 2.7, "highest_plasma_frequency_eV": 5.97, "resistivity_times_mean_free_path_along_best_axis_1e-16_ohm_m2": 9.46, "resistivity_times_mean_free_path_along_worst_axis_1e-16_ohm_m2": 36.3}, "structure": {"cell": {"a": 5.837, "c": 3.856}, "sites": [["Ba", "2e", 0, 0.5, 0.5], ["Ir", "1a", 0, 0, 0], ["Au", "1c", 0.5, 0.5, 0], ["C", "1b", 0, 0, 0.5]], "relaxed_in": "r²SCAN", "starting_structure": "a calculated one from the Alexandria database"}, "ground_state": {"method": "r²SCAN", "program": "dft", "energy_above_hull_meV_per_atom": 42, "magnetic_order": "none"}, "notes_on_the_results": {"notes": ["The plasma frequency is 2.70 eV in the ab plane and 5.97 along c, with a root mean square of 4.09. On their own k-mesh, these sums have 0.50 states per eV and atom at the Fermi level.", "The resistivity times λ is 36.3 × 10⁻¹⁶ Ω m² in the ab plane and 9.46 along c, with a harmonic mean of 18.7."]}, "run_times": {"this_property": ["r²SCAN single point with band energies, 3 runs (5 atoms, 320 k-points): from 19 s (bands at 69 k-points) to 31 s (bands at 320 k-points) on 4 vCPUs (Intel Xeon), summing to 69 s.", "BoltzTraP2, band interpolation and Boltzmann transport, 2 runs (5 atoms, 4 bands): 6 s (165 irreducible k-points) and 8 s (69 irreducible k-points) on 4 vCPUs (AMD EPYC).", "Together these used 5.5 vCPU-minutes."]}}